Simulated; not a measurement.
{"formula": "BaPt2Ga5", "space_group": "Immm", "property": "relaxed structure and formation energy", "method": {"name": "r²SCAN", "program": "our DFT code", "known_error": "On alloys and other crystals with few anions or none in our tests, it missed measured formation enthalpies by 0.05 eV per atom and volumes by 1.5% on average. Its competing phases and elements may have used one too. Put on one zero, their energies agreed within 0.13 meV per atom in nine of ten, but about one magnetic run in fifty ended in another state."}, "notes": ["A learned potential took the relaxation's first steps, and DFT finished it. No distortion of lower symmetry was looked for, except any that an order of spins or orbitals brings, so the crystal may be unstable against one.", "The values with spin–orbit coupling rest on a further run, with no atom moved. All the others leave it out. In our tests on six compounds, our DFT code and VASP differed by 0.01 eV per atom on average in the coupling's effect on the formation energy.", "The hull is built from a list of measured and predicted phases of these elements, in the same method. Most of those were relaxed by a learned potential and then loosely by DFT, which in a few left the potential's cell as it was.", "In our tests the cohesive energies of 22 transition metals missed by 0.4 eV per atom on average, and a compound carries its elements' errors in proportion.", "The states at the Fermi level are averaged over about 0.1 eV.", "A label such as Ga1 counts that element's sites, in the structure's order.", "The formation energy is relative to bcc Ba, fcc Pt and α-Ga.", "Our list of phases has no other structure of this formula, so none was compared."], "values": {"formation_energy_eV_per_atom": -0.696, "energy_above_hull_meV_per_atom": 3, "cohesive_energy_eV_per_atom": 4.14, "band_gap_eV": 0.0, "states_at_fermi_level_per_eV_per_atom": 0.27, "unenhanced_sommerfeld_coefficient_mJ_per_K2_per_mol_of_atoms": 0.64, "density_g_per_cm3": 9.13, "volume_Å3_per_atom": 19.92, "magnetic_order": "none", "formation_energy_with_spin_orbit_eV_per_atom": -0.685, "band_gap_with_spin_orbit_eV": 0.0, "states_at_fermi_level_with_spin_orbit_per_eV_per_atom": 0.27, "dimensions_of_bonding": 3, "is_polar": false, "nearest_neighbours_Å": {"Pt–Ga": 2.39, "Ba–Ga": 3.48}, "neighbours": {"Ba": "14 Ga (8 at 3.48, 2 at 3.61 and 4 at 3.84 Å) and 4 Pt at 3.52 Å", "Pt": "7 Ga (1 at 2.39, 2 at 2.52 and 4 at 2.65 Å) and 2 Ba at 3.52 Å", "Ga1": "2 Pt at 2.39 Å (180° apart), 8 Ga at 3.01 Å and 2 Ba at 3.61 Å [distorted cuboctahedron]", "Ga2": "3 Pt (1 at 2.52 and 2 at 2.65 Å), 6 Ga at 2.78 to 3.25 Å and 3 Ba (2 at 3.48 and 1 at 3.84 Å)"}, "lowest_mixture_of_other_formulas": [{"formula": "BaPt2Ga4", "space_group": "Pnma", "share_of_atoms": 0.656, "formation_energy_eV_per_atom": -0.76, "structure_is_by_analogy": true}, {"formula": "BaPtGa6", "space_group": "P4/mmm", "share_of_atoms": 0.25, "formation_energy_eV_per_atom": -0.565, "structure_is_from": "OQMD"}, {"formula": "PtGa2", "space_group": "Fm-3m", "share_of_atoms": 0.094, "formation_energy_eV_per_atom": -0.63, "structure_is_from": "the Materials Project"}], "energy_above_that_mixture_meV_per_atom": 3}, "structure": {"cell": {"a": 4.239, "b": 7.229, "c": 10.403}, "sites": [["Ba", "2a", 0, 0, 0], ["Pt", "4j", 0.5, 0, 0.2706], ["Ga", "2d", 0.5, 0, 0.5], ["Ga", "8l", 0, 0.1921, 0.344]], "relaxed_in": "r²SCAN", "before_relaxation": {"source": "a calculated one from the Alexandria database", "space_group": "Immm", "cell": {"a": 4.292, "b": 7.294, "c": 10.449}, "sites": [["Ba", "2a", 0, 0, 0], ["Pt", "4j", 0.5, 0, 0.2691], ["Ga", "2d", 0.5, 0, 0.5], ["Ga", "8l", 0, 0.1926, 0.3468]]}}, "notes_on_the_results": {"notes": ["The relaxed crystal is itself among the listed phases, one from Alexandria.", "No moments survive from a start with parallel spins."]}, "run_times": {"relaxation_and_ground_state": ["The learned potential PET-MAD, first guess at the structure, which DFT may not use (8 atoms): 10 s on 4 vCPUs (Intel Xeon).", "Our DFT code, r²SCAN single point, 4 runs (8 atoms): from 10 s (72 k-points, spin-polarised) to 21 s (576 k-points) on 4 vCPUs, summing to 60 s.", "Our DFT code, r²SCAN relaxation (8 atoms, 288 k-points, 5 steps): 12 s on 4 vCPUs (AMD EPYC 9R45).", "Our DFT code, r²SCAN relaxation (8 atoms, 576 k-points, 4 steps): 15 s on 16 vCPUs (AMD EPYC).", "Our DFT code, r²SCAN single point with band energies (8 atoms, 288 k-points, bands at 244 k-points): 21 s on 4 vCPUs (AMD EPYC 9R45).", "Our DFT code, r²SCAN single point with density of states (8 atoms, 135 k-points, 1,080-point k-mesh for the density of states): 16 s on 4 vCPUs (Intel Xeon 6975P-C).", "Our DFT code, r²SCAN+SOC single point with density of states (8 atoms, 135 k-points, 1,080-point k-mesh for the density of states): 66 s on 4 vCPUs (Intel Xeon 6975P-C).", "Together these used 16 vCPU-minutes."]}}